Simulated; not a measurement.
{"formula": "MgHg2S3", "space_group": "Imm2", "property": "point defect", "of": {"defect": "Al on Mg's site"}, "method": {"name": "HSE06 supercell at one k-point, with the atoms held where r²SCAN+rVV10 left them after a search in PBEsol, and corrected for its size", "program": "VASP 6.6.1, with our DFT code for the band gap and the permittivities, and pydefect 0.10.1 for the correction"}, "notes": ["Charges from +1 to −1 were calculated, in a supercell of 48 atoms whose images lie 10.1 Å apart. There, at one mean-value k-point, away from Γ, VASP relaxed nine defect structures with PBEsol, and then, with r²SCAN+rVV10, the best at each charge that the defect held. A relaxation stops, often at its first step in the second functional, once it is predicted to gain under 4 meV more in the first or 8 meV in the second, and that gain is counted. One that runs out of steps may have up to 50 meV left. The size correction (after Kumagai and Oba) uses a static permittivity of 13.0 to 15.6 by axis.", "Only the nearest neighbours are listed, so longer bonds may be left out.", "A shallow level's depth isn't the hybrid's own, since the model takes its mass and permittivity from the study in r²SCAN.", "The remaining notes are on the crystal's structure and ground state.", "Without spin–orbit coupling, a narrow gap in r²SCAN+rVV10 of a compound of Sb, Te, Hg or Tl can be too wide as well as too narrow."], "caution": "Some of these results are doubtful; see the notes after them.", "values": {"host_band_gap_eV": 1.54, "stable_charges": [1, 0], "transition_levels": [{"charges": "+1/0", "above_valence_band_eV": 1.53, "below_conduction_band_eV": 0.01, "kind": "shallow donor"}]}, "structure": {"cell": {"a": 4.125, "b": 12.313, "c": 5.781}, "sites": [["Mg", "2a", 0, 0, 0], ["Hg", "4d", 0, 0.3348, 0.0057], ["S", "2b", 0, 0.5, 0.2739], ["S", "4d", 0, 0.161, 0.2455]], "relaxed_in": "r²SCAN+rVV10", "starting_structure": "a calculated one from the Alexandria database"}, "ground_state": {"method": "r²SCAN+rVV10", "program": "our DFT code", "energy_above_hull_meV_per_atom": 54, "magnetic_order": "none"}, "notes_on_the_results": {"notes": ["VASP then ran HSE06 on two of the defect's structures and on the perfect cell, with the atoms held. Those are the states that were stable in r²SCAN or might become so, and the hybrid hasn't tested any other charge. The valence-band top is the perfect cell's highest level, moved by r²SCAN's step from its k-point to the true top, and the gap of 1.5 eV is HSE06's by our DFT code. These values leave out spin–orbit coupling, which narrows the ground state's gap by 0.02 eV.", "As the Fermi level rises through the gap, the defect's charge goes from +1 to 0. (+1/0) is shallow: no deeper state of its electron was found, and a hydrogen-like model with a calculated band mass of 0.15 free-electron masses binds it by roughly 0.01 eV. No negative state was found to be stable in the gap.", "Counting from the valence-band top, the study from r²SCAN+rVV10's energies, in the same gap, has (+1/0) shallow, about 0.01 eV from the conduction-band bottom by a hydrogen-like model.", "At a charge of +1, it has 4 S at 2.28 Å, where Mg had 4 S at 2.44 Å.", "In HSE06 some of the charge is in a band at a charge of 0, so that state is left out.", "At a charge of −1 the extra electrons spread widely from each of the search's usual starting structures that settled in PBEsol, whose conduction band lies too low. So three distorted starting structures were relaxed again at a k-point where that band lies 0.56 eV higher. None gave a settled structure with those electrons localised in the gap. A DX centre isn't ruled out.", "These further numbers aren't settled. A state at a charge of 0 isn't counted, since some of the charge is in a band. If it is counted, then by HSE06's own states, at +1 and 0, (+1/0) lies 0.72 eV inside the conduction band. The energy of so spread an electron depends on the cell. At its one k-point, the perfect crystal's lowest empty level lies 1.01 eV above the conduction-band bottom, and the electron gains up to 0.11 eV by exchange with itself.", "Another form of this crystal is 1 meV per atom lower, so this one may be unstable to a distortion that this supercell can't hold."], "on_the_method": {"known_error": "Twenty donors' levels were 0.13 eV from measured ones on average, but the eight deeper than 0.1 eV were 0.3 off and the worst 1.2."}}, "run_times": {"this_property": ["Our DFT code, r²SCAN single point, 2 runs (6 atoms): 4 s (64 k-points) and 12 s (243 k-points) on 4 vCPUs (Intel Xeon 6975P-C).", "Our DFT code, r²SCAN single point with band energies (6 atoms, 144 k-points, bands at 162 k-points): 7 s on 16 vCPUs (AMD EPYC).", "Our DFT code, r²SCAN single point with band energies (6 atoms, 144 k-points, bands at 4 k-points): 7 s on 4 vCPUs (Intel Xeon Platinum 8488C).", "Our DFT code, HSE06 single point (6 atoms, 135 k-points): 48 s on 16 vCPUs (AMD EPYC).", "Our DFT code, r²SCAN single point with band energies (6 atoms, 135 k-points, bands at 4 k-points): 10 s on 4 vCPUs (AMD EPYC).", "Our DFT code, r²SCAN DFPT Γ-point phonons, permittivity and Born charges with their ground state (6 atoms, 144 k-points, 972-point k-mesh for the density and further k-points of its own for the field's response): 58 s on 16 vCPUs (AMD EPYC).", "pydefect, finite-size charge corrections, 9 runs: 3 to 4 s each on 4 vCPUs (AMD EPYC), summing to 28 s.", "Its runs, timed or not, include those on the perfect crystal, and the semilocal search for the defect's structures."]}}